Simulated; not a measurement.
{"formula": "Li4Yb3Ge2N6", "space_group": "C2/m", "property": "electric field gradients and quadrupole couplings", "method": {"name": "r²SCAN", "program": "dft", "known_error": "In our tests on 74 crystals, 83 quadrupole couplings of various elements lay typically 10% from the measured ones, and within 25% four times in five, though small ones can be far off."}, "notes": ["The gradients are for atoms at rest. Vzz is the tensor's principal value of largest size. A coupling is the size of eQVzz/h, for the isotope's tabulated quadrupole moment Q (Stone, IAEA, INDC(NDS)-0833, 2021). A site's number counts its element's sites in the structure's order.", "Spin–orbit coupling is left out, which can move the gradients at and beside Yb. In our tests it moved some heavy elements' by next to nothing, and Bi's in Bi₂Se₃ by over half.", "The remaining notes are on the crystal's structure and ground state.", "r²SCAN binds trivalent Yb too weakly, by about 0.6 eV for each Yb atom beyond its usual error, and divalent YbCl₂ by 0.4, in our tests against measurement."], "caution": "Some of these results are doubtful; see the notes after them.", "values": {"sites": {"Li": {"Vzz_1e21_V_per_m2": 0.19, "asymmetry": 0.16, "isotope": "7Li", "quadrupole_coupling_size_MHz": 0.185, "highest_NQR_line_MHz": 0.093}, "Yb1": {"Vzz_1e21_V_per_m2": null}, "Yb2": {"Vzz_1e21_V_per_m2": null}, "Ge": {"Vzz_1e21_V_per_m2": -10.9, "asymmetry": 0.92, "isotope": "73Ge", "quadrupole_coupling_size_MHz": 51.6, "highest_NQR_line_MHz": 7.98}, "N1": {"Vzz_1e21_V_per_m2": -4.0, "asymmetry": 0.14, "Vzz_axis": "along b", "isotope": "14N", "quadrupole_coupling_size_MHz": 1.98, "highest_NQR_line_MHz": 1.55}, "N2": {"Vzz_1e21_V_per_m2": 3.65, "asymmetry": 0.65, "Vzz_axis": "along its bonds to Ge and Li", "isotope": "14N", "quadrupole_coupling_size_MHz": 1.8, "highest_NQR_line_MHz": 1.64}}}, "structure": {"cell": {"a": 5.775, "b": 10.153, "c": 6.04, "beta": 91.28}, "sites": [["Li", "8j", 0.1388, 0.3201, 0.8748], ["Yb", "2a", 0, 0, 0], ["Yb", "4h", 0, 0.1737, 0.5], ["Ge", "4i", 0.3834, 0, 0.6797], ["N", "4i", 0.283, 0, 0.3556], ["N", "8j", 0.2161, 0.3451, 0.2032]], "relaxed_in": "r²SCAN", "starting_structure": "a guess, made by putting other elements into another crystal's structure, and relaxing or resizing it with learned potentials"}, "ground_state": {"method": "r²SCAN", "program": "dft", "energy_above_hull_meV_per_atom": 195, "magnetic_order": "none"}, "notes_on_the_results": {"notes": ["In 10²¹ V/m², Vzz comes out as −14.6 (asymmetry 0.59) at Yb1 and −32.5 (asymmetry 0.50) at Yb2. That isn't given as a value, since the f shell may be partly filled, and this calculation can't be relied on for which of its orbitals are filled.", "By Löwdin's projections, N1's p orbital along the axis of Vzz holds 1.58 electrons, and the two across it 1.37 each on average; N2's p orbital along the axis of Vzz holds 1.37 electrons, and the two across it 1.56 each on average. These counts move charge from anions to cations, so they compare only between sites with like neighbours, and to about 0.03 electron. In our tests such counts followed large changes of a gradient, but not always those of about 10%.", "At Li and Ge, a coarser mesh of k-points may change the gradient by up to a quarter, or by 0.04 × 10²¹ V/m² where it is small.", "Where the asymmetry is near 1, Vzz's sign and axis say little.", "The remaining notes are on the crystal's structure and ground state.", "r²SCAN puts ytterbium's filled 4f states too high, which often closes a gap. In that functional the crystal's electrons nearly fill whole bands, so the real one may well be a semiconductor.", "Spin–orbit coupling takes the ground state's density of states at the Fermi level from 0.10 to 2.07 per eV per atom. So large a change may come from a sharp peak, and is then unreliable."]}, "run_times": {"this_property": ["r²SCAN single point with electric field gradients, 2 runs (15 atoms): 35 s (480 k-points) and 53 s (1,080 k-points) on 16 vCPUs (Intel Xeon).", "r²SCAN single point (15 atoms, 480 k-points): 40 s on 16 vCPUs (Intel Xeon).", "Together these used 34 vCPU-minutes."]}}